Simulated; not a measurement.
{"formula": "AgTaO3", "space_group": "R-3c", "property": "relaxed structure and ground state", "method": {"name": "optB86b-vdW", "program": "VASP 6.6.1", "in_general": "The crystal is relaxed with density functional theory in VASP, a plane-wave PAW code, using optB86b-vdW, a nonlocal van der Waals functional, with spin. DFT starts from a learned potential's guess (PET-MAD or PET-OMat) where that lies near the starting structure, and from the starting structure too where the guess goes far. A few collinear magnetic orders are tried wherever a moment survives, and the relaxation keeps the starting symmetry unless such an order lowers it. All this is at 0 K, for perfectly ordered crystals, without zero-point energy, spin–orbit coupling or a Hubbard U. VASP gives the energies, forces and stresses, and our own optimiser moves the atoms and the cell, with the stress corrected for the finite cutoff."}, "structure": {"cell": {"a": 5.522, "c": 13.836}, "sites": [["Ag", "6a", 0, 0, 0.25], ["Ta", "6b", 0, 0, 0], ["O", "18e", 0.4365, 0, 0.25]], "relaxed_in": "optB86b-vdW", "starting_structure": "a measured one from the Crystallography Open Database", "before_relaxation": {"space_group": "R3c", "cell": {"a": 5.528, "c": 13.716}, "sites": [["Ag", "6a", 0, 0, 0], ["Ta", "6a", 0, 0, 0.2492], ["O", "18b", 0.0097, 0.4499, 0.4982]]}}, "values": {"volume_Å3_per_atom": 12.18, "density_g_per_cm3": 9.18, "formation_energy_eV_per_atom": -2.137, "band_gap_eV": 1.87, "least_direct_gap_eV": 1.97, "magnetic_order": "none"}, "measured": ["Measured at an unlisted temperature, in space group R3c: a = 5.528 Å and c = 13.716 Å (Zeitschrift für Kristallographie 177, 53, 1986; COD 8103400). The relaxed volume is 0.7% larger. The relaxed crystal is more symmetric than the measured one: its cell's shape differs by strains of up to 0.7%, and its atoms are displaced by up to 0.07 Å."], "notes_on_the_results": {"notes": ["Relaxed AgTaO₃: space group R-3c, 10 atoms in the primitive cell, 12.18 Å³ per atom, 9.18 g/cm³", "The crystal began in space group R3c with 10 atoms in the primitive cell, and ended within 0.03 Å of this higher symmetry.", "Neighbours: Ag has 9 O (3 at 2.41 and 6 at 2.83 Å) [3 more O at 3.11 Å]. Ta has 6 O at 2.00 Å [TaO₆ octahedron]. O has 2 Ta at 2.00 Å (160° apart) and 3 Ag (1 at 2.41 and 2 at 2.83 Å). The shortest Ag–Ta distance is 3.39 Å, Ag–Ag 3.93 Å and Ta–Ta 3.93 Å.", "Formation energy: −2.137 eV per atom, from fcc Ag (space group Fm-3m), bcc Ta (space group Im-3m) and O₂ molecules.", "Magnetism: no moments survive from a start with parallel spins.", "Band gap (optB86b-vdW): 1.87 eV, indirect, from a point near k = (0.5, 0, 0.05) to the zone-boundary point k = (0, 0.5, 1). The least direct gap is 1.97 eV, at the zone-boundary point k = (0, 0.5, 1). Here k is in the reciprocal axes of the conventional cell."]}, "run_times": {"this_calculation": ["VASP, optB86b-vdW single point (10 atoms, 50 k-points, spin-polarised, light settings): 1.8 min on 16 vCPUs (AMD EPYC).", "The learned potential PET-OMat, finite-difference Hessian to precondition DFT's relaxation, 2 runs (10 atoms): 8 to 11 s each on 4 vCPUs (AMD EPYC).", "VASP, optB86b-vdW relaxation, 2 runs (10 atoms): 3.0 min (196 k-points, 3 steps) and 3.5 min (50 k-points, 7 steps) on 16 vCPUs.", "VASP, optB86b-vdW single point with band energies (10 atoms, 4×4×4 k-mesh, bands at 80 k-points): 2.2 min on 16 vCPUs (Intel Xeon).", "Together these used 2.9 vCPU-hours."]}}